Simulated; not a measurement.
{"formula": "LiTlHgS2", "space_group": "C2/m", "property": "band gap", "method": {"name": "HSE06, without phonons or spin–orbit coupling, but for the values that name the coupling", "program": "dft", "known_error": "In our tests on 150 semiconductors to which it gave 1 to 4 eV, HSE06 missed the measured gap by 0.3 eV on average, and was up to about 1 eV too narrow in ionic ones."}, "notes": ["HSE06's band edges were sought on its k-mesh, at points where the ground state's bands lie at or near their edges, and where its own levels pointed to a narrower gap. So a place that symmetry doesn't fix is usually taken from those bands, and is only rough.", "The change that spin–orbit coupling makes to the gap is from HSE06 made self-consistent with it.", "In our tests on 16 gaps under 4 eV, HSE06 with the coupling was 0.2 eV narrower than measured on average, and it can be 1 eV narrower in an ionic crystal.", "Coordinates of k are in the reciprocal axes of the conventional cell."], "caution": "The crystal's structure or ground state is in some doubt; see the notes after the results.", "structure": {"cell": {"a": 13.146, "b": 4.069, "c": 9.251, "beta": 106.55}, "sites": [["Li", "4i", 0.1827, 0, 0.0597], ["Tl", "4i", 0.1412, 0, 0.6505], ["Hg", "4i", 0.4379, 0, 0.7918], ["S", "4i", 0.1715, 0, 0.321], ["S", "4i", 0.3722, 0, 0.0762]], "relaxed_in": "r²SCAN+rVV10", "starting_structure": "a calculated one from the Alexandria database"}, "values": {"band_gap_eV": 1.72, "gap_type": "indirect", "valence_top_at": "near k = (0, 0.16, 0.45)", "conduction_bottom_at": "zone-boundary point k = (1, 0, 0)", "least_direct_gap_eV": 2.15, "least_direct_gap_at": "zone-boundary point k = (1, 0, 0)", "band_gap_with_spin_orbit_eV": 1.63, "least_direct_gap_with_spin_orbit_eV": 2.07}, "ground_state": {"method": "r²SCAN+rVV10", "program": "dft", "energy_above_hull_meV_per_atom": 55, "band_gap_eV": 1.28, "band_gap_with_spin_orbit_eV": 1.19, "magnetic_order": "none"}, "notes_on_the_results": {"notes": ["The remaining notes are on the crystal's structure and ground state.", "The crystal's relaxation moved far from the starting structure."]}, "run_times": {"this_property": ["HSE06 single point with band energies, 2 runs (10 atoms): 15 s (25 k-points, bands at 2 k-points) and 44 s (81 k-points, bands at 6 k-points) on 16 vCPUs (Intel Xeon).", "HSE06+SOC single point with band energies (10 atoms, 25 k-points, bands at 2 k-points): 87 s on 16 vCPUs (Intel Xeon).", "Together these used 39 vCPU-minutes."]}}